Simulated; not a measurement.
{"formula": "Mg3Pd2AuIn3", "space_group": "P-62m", "property": "Bader charges", "method": {"name": "r²SCAN, with Bader's analysis of the density", "program": "our DFT code", "known_error": "In our tests on over 100 crystals, our DFT code's and VASP's mean charges of an element differed by 0.01 e in the median, and by about 0.3 e at most, in perchlorates, where our DFT code's match a calculation with all the electrons."}, "notes": ["A Bader charge is not an oxidation state: in a salt it's usually smaller, and in an alloy it also counts how the atoms share the space.", "Our own script averages the atoms' charges, and gives any maximum of the density on a bond between two like atoms of a non-metal or metalloid to those atoms.", "Electrons between the atoms, as in an electride, count as an atom's unless the density has a maximum there.", "The values leave out spin–orbit coupling."], "structure": {"cell": {"a": 7.682, "c": 3.287}, "sites": [["Mg", "3f", 0.2819, 0, 0], ["Pd", "2c", "1/3", "2/3", 0], ["Au", "1b", 0, 0, 0.5], ["In", "3g", 0.6177, 0, 0.5]], "relaxed_in": "r²SCAN", "starting_structure": "a calculated one from the Alexandria database"}, "values": {"mean_charges_e": {"Mg": 1.58, "Pd": -1.21, "Au": -2.14, "In": -0.06}, "mean_basin_volumes_Å3": {"Mg": 6.1, "Pd": 24.4, "Au": 31.6, "In": 23.1}}, "ground_state": {"method": "r²SCAN", "program": "our DFT code", "energy_above_hull_meV_per_atom": 26, "magnetic_order": "none"}, "run_times": {"this_property": ["Our DFT code, r²SCAN single point with Bader charges (9 atoms, 735 k-points): 27 s on 4 vCPUs (Intel Xeon)."]}}